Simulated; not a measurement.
{"formula": "Na2Ba2UO2S4", "space_group": "P-1", "property": "band gap", "method": {"name": "HSE06, without phonons or spin–orbit coupling, but for the values that name the coupling", "program": "dft", "known_error": "In our three tests on gaps that end in an empty f level, HSE06 without spin–orbit coupling lay 0 to 1.1 eV above the measured optical gap."}, "notes": ["The change that spin–orbit coupling makes to the gap is from HSE06 made self-consistent with it.", "Coordinates of k are in the reciprocal axes of the conventional cell."], "structure": {"cell": {"a": 6.394, "b": 6.744, "c": 6.793, "alpha": 81.21, "beta": 67.13, "gamma": 72.77}, "sites": [["Na", "2i", 0.1291, 0.4063, 0.2104], ["Ba", "2i", 0.4187, 0.8095, 0.3247], ["U", "1a", 0, 0, 0], ["O", "2i", 0.2353, 0.0845, 0.0445], ["S", "2i", 0.1016, 0.1988, 0.6177], ["S", "2i", 0.319, 0.6576, 0.8196]], "relaxed_in": "r²SCAN", "starting_structure": "a measured one from the Crystallography Open Database"}, "values": {"band_gap_eV": 2.56, "gap_type": "indirect", "valence_top_at": "zone-boundary point k = (0, 0.5, 0)", "conduction_bottom_at": "zone-boundary point k = (0, 0.5, 0.5)", "least_direct_gap_eV": 2.63, "least_direct_gap_at": "zone-boundary point k = (0, 0.5, 0)", "band_gap_with_spin_orbit_eV": 2.39, "gap_type_with_spin_orbit": "direct, or nearly so", "least_direct_gap_with_spin_orbit_eV": 2.39}, "ground_state": {"method": "r²SCAN", "program": "dft", "energy_above_hull_meV_per_atom": 0, "band_gap_eV": 1.43, "band_gap_with_spin_orbit_eV": 1.36, "magnetic_order": "none"}, "run_times": {"this_property": ["HSE06 single point with band energies (11 atoms, 75 k-points, bands at 9 k-points): 2.3 min on 32 vCPUs (AMD EPYC).", "HSE06 single point with band energies (11 atoms, 18 k-points, bands at 2 k-points): 43 s on 16 vCPUs (AMD EPYC).", "HSE06+SOC single point with band energies (11 atoms, 18 k-points, bands at 2 k-points): 4.8 min on 16 vCPUs (AMD EPYC).", "Together these used 2.7 vCPU-hours."]}}